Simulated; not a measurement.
{"formula": "YMg2Rh3", "space_group": "P-3m1", "property": "optical response and colour of a metal", "method": {"name": "r²SCAN", "program": "dft", "known_error": "In our tests on 21 metals, its reflectance near 633 nm missed the measured one by 4 percentage points in the median, but by 19 to 28 in copper, TiN and AuAl₂, and in an earlier test by 38 in VN."}, "notes": ["The spectrum is that of independent particles, without local fields or spin–orbit coupling. The free electrons' damping isn't calculated, but taken as 0.1 eV. The transitions between bands are smeared by 0.1 eV, and their lifetimes, which would smooth peaks and dips, are left out.", "A reflectance is a flat surface's at normal incidence, and the colour is that of its mirror reflection in daylight. They and ε are means over polarisations. The film is free-standing and has that mean ε, and the sunlight is AM1.5G. The sphere is far smaller than the wavelength, and a value for a range is a mean over photon energy.", "The lowest plasmon is taken as the first energy at which ε₁ rises through zero with an ε₂ under 2, or under 5 if that zero is sharp. The strongest peak of energy loss can lie far higher. Over 8 eV ε₁ often grazes zero, so the plasmon can be many eV wide, and another zero could have counted. Its energy hasn't been tested against measurement."], "structure": {"cell": {"a": 4.528, "c": 11.153}, "sites": [["Y", "2d", "1/3", "2/3", 0.1727], ["Mg", "1a", 0, 0, 0], ["Mg", "1b", 0, 0, 0.5], ["Mg", "2d", "1/3", "2/3", 0.656], ["Rh", "2c", 0, 0, 0.2589], ["Rh", "2d", "1/3", "2/3", 0.4211], ["Rh", "2d", "1/3", "2/3", 0.9163]], "relaxed_in": "r²SCAN", "starting_structure": "a calculated one from the Alexandria database"}, "values": {"unscreened_plasma_energy_of_free_electrons_eV": 4.48, "least_unscreened_plasma_energy_over_polarisations_eV": 4.36, "polarisation_of_plasmon_and_onset": "none, as they are those of the mean ε", "lowest_plasmon_eV": 12.87, "interband_onset_eV": null, "reflectance_percent": {"450 nm": 51, "550 nm": 57, "633 nm": 56, "650 nm": 56}, "permittivity_at_633_nm": {"ε1": -4.1, "ε2": 17}, "interband_ε2": {"0.5 eV": 45, "0.75 eV": 50, "1 eV": 35, "1.25 eV": 23, "1.5 eV": 20, "2 eV": 16, "3 eV": 8.8, "5 eV": 5.8}, "plasmonic_quality_−ε1/ε2_at_633_nm": 0.24, "colour_CIELAB": {"L*": 80, "a*": -2, "b*": 5, "C*": 6}, "sunlight_absorbed_by_an_opaque_piece_percent": 37, "daylight_through_a_10_nm_film_percent": 28, "width_of_hyperbolic_range_eV": 0.0, "absorption_of_a_small_sphere_in_water_um2_per_um3": {"400 to 700 nm": 22, "700 to 1350 nm": 5.6}, "mean_interband_ε2_from_800_to_2500_nm": 34}, "ground_state": {"method": "r²SCAN", "program": "dft", "energy_above_hull_meV_per_atom": 8, "magnetic_order": "none"}, "notes_on_the_results": {"notes": ["The free electrons' plasma energy is 4.48 eV (4.5 across c and 4.4 along c). The mean ε₁ first rises through zero at 3.49 eV, but with an ε₂ of 8.4 that is too damped to count as a plasmon. The lowest zero that is sharp, or has little loss, is the plasmon at 12.87 eV.", "The mean ε₂ of the transitions between bands is already over 1 at 0.3 eV, the lowest energy that is looked at, so no onset is given. A clear window, in which it stays under 1 just above the plasmon, is looked for only where the plasmon lies under 5 eV.", "The absorption of a small sphere of it in water has no strong, clear peak between 0.5 and 5 eV, but rises to 75 μm² per μm³ by 5 eV. The sphere's plasmon needs ε₁ near −3.5 and a small ε₂.", "From 5.26 eV to 5.45 eV, ε₁ is negative for one polarisation and positive for another. But to count as hyperbolic it has to be larger in size than ε₂ in both, and no such range is 0.05 eV wide. Within that stretch it comes nearest at 5.36 eV, where ε is 0.27 + 6.0i across c and −0.37 + 6.2i along c.", "The remaining notes are on the crystal's structure and ground state.", "The crystal lies 8 meV per atom above another structure of this formula, one from our own calculations in space group P-3m1 too but with its atoms arranged differently."]}, "run_times": {"this_property": ["r²SCAN single point with independent-particle optics (12 atoms, 400 k-points, 184 bands, k·p interpolation between the k-points): 2.5 min on 4 vCPUs (AMD EPYC)."]}}